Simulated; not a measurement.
{"formula": "HfZr3Ru4", "space_group": "R-3m", "property": "surface energy and work function", "of": {"face": "(0 0 0 1)", "terminations": ["Zr, with Ru at 0.95 Å, Zr at 1.89 Å, Ru at 2.82 Å and Hf at 3.76 Å beneath it as cut", "Ru, with Zr at 0.94 Å, Ru at 1.88 Å and Hf at 2.81 Å beneath it as cut"]}, "method": {"name": "r²SCAN on a slab", "program": "dft", "known_error": "In our r²SCAN tests, work functions were 0.2 eV too low on average and up to 0.7 (37 faces of 16 crystals), and five elements' mean surface energies within 21% of measurement; compounds' are untested."}, "notes": ["The surface stress is rough: in our test on one face of a metal, it went from 0.8 to 1.9 N/m with the mesh and the thickness.", "The cut breaks 32.8 Zr–Ru (2.82 to 2.84 Å), 16.4 Ru–Ru (3.26 Å) and 16.4 Zr–Zr (3.26 Å) bonds per nm², for the two new faces together.", "The slab's two sides differ, so its energy and stress are their means, and any pair of numbers is in the order of the terminations.", "The slab is bare and stoichiometric. A learned potential (PET-OMat) chose its cut and starting positions, from which r²SCAN relaxed it, with its middle held. A reconstruction may have been missed, and no other thickness was tried.", "The values leave out spin–orbit coupling."], "values": {"mean_surface_energy_J_per_m2": 2.61, "work_function_eV": [2.97, 4.0], "mean_tensile_surface_stress_averaged_over_directions_N_per_m": 2.7, "outer_atoms_move_out_from_slab_middle_A": [{"Zr": -0.12}, {"Ru": -0.3}]}, "structure": {"cell": {"a": 4.599, "c": 22.531}, "sites": [["Hf", "3a", 0, 0, 0], ["Zr", "3b", 0, 0, 0.5], ["Zr", "6c", 0, 0, 0.2505], ["Ru", "6c", 0, 0, 0.1246], ["Ru", "6c", 0, 0, 0.3746]], "relaxed_in": "r²SCAN", "starting_structure": "a guess, made by putting other elements into another crystal's structure, and relaxing or resizing it with learned potentials", "slab": {"atoms": 16, "thickness_A": 15.0, "surface_cell": {"a": 4.6, "b": 4.6, "gamma": 120.0}}}, "ground_state": {"method": "r²SCAN", "program": "dft", "energy_above_hull_meV_per_atom": 0, "magnetic_order": "none"}, "notes_on_the_results": {"notes": ["Another cut of this face gives 2.56 J/m², as the mean of its two sides.", "Another cut of this face gives 2.59 J/m²."]}, "run_times": {"this_property": ["The learned potential PET-OMat, first guess at the structure, which DFT may not use (8 atoms): 8 s on 4 vCPUs (AMD EPYC).", "The learned potential PET-OMat, screening and relaxations of candidate slabs, 3 runs (at most 112 atoms): from 30 s (1 face) to 2.4 min (15 faces) on 16 vCPUs (AMD EPYC), summing to 3.5 min.", "r²SCAN relaxation in a fixed cell, 7 runs (cell with vacuum): from 32 s (16 atoms, 64 k-points, 5 steps) to 4.0 min (48 atoms, 20 k-points, 5 steps) on 16 vCPUs, summing to 11 min.", "r²SCAN single point, 8 runs: from 68 s (40 atoms, 49 k-points, cell with vacuum) to 2.4 min (48 atoms, 42 k-points, cell with vacuum) on 16 vCPUs, summing to 14 min.", "r²SCAN single point, 4 runs: from 97 s (16 atoms, 144 k-points, cell with vacuum) to 3.5 min (8 atoms, 1,421 k-points) on 4 vCPUs (Intel Xeon), summing to 11 min.", "Together these used 8.4 vCPU-hours.", "These runs were for 7 cuts of its faces together."]}}